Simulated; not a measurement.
{"formula": "Ti2NbO6", "space_group": "P-31m", "property": "a calculation that gave no result", "of": {"calculation": "magnetocrystalline anisotropy", "settings": {"functional": "r2SCAN", "self-consistent": false}}, "method": {"name": "magnetocrystalline anisotropy, for the crystal as relaxed in r²SCAN+U (U = 1.4 eV on Ti)", "program": "dft"}, "notes": ["The remaining notes are on the crystal's structure and ground state.", "r²SCAN+U can choose the wrong magnetic order, or give one to a crystal that really has none.", "A U can give moments to a compound with one d electron that really has none, as it does the metal SrVO₃, and VO₂, whose ions really pair."], "caution": "The crystal's structure or ground state is in some doubt; see the notes after the results.", "structure": {"cell": {"a": 4.991, "c": 4.469}, "sites": [["Ti", "2c", "1/3", "2/3", 0], ["Nb", "1b", 0, 0, 0.5], ["O", "6k", 0.3286, 0, 0.243]], "relaxed_in": "r²SCAN+U (U = 1.4 eV on Ti)", "starting_structure": "a calculated one from the Alexandria database"}, "ground_state": {"method": "r²SCAN+U", "program": "dft", "energy_above_hull_meV_per_atom": 50, "magnetic_order": "antiferromagnetic", "kind_of_order_is_decided_in_this_method": false}, "notes_on_the_results": {"notes": ["The anisotropy is not settled, since second variation couldn't be solved, and self-consistent runs alone aren't made for an order of so low a symmetry. The finest k-mesh has 90 points, with a smearing of 0.05 eV.", "The remaining notes are on the crystal's structure and ground state.", "The magnetic order is undecided, since the states that were compared may fill their orbitals differently.", "In its magnetic order, a distortion strains the crystal by up to 1.3% and shifts atoms by up to 0.06 Å, which is averaged out in the structure that is given."]}, "run_times": {"this_calculation": ["r²SCAN single point with force-theorem magnetic anisotropy, stopped by an error (18 atoms, 90 k-points, spin-polarised): 42 s on 16 vCPUs (AMD EPYC).", "r²SCAN single point (18 atoms, 90 k-points, spin-polarised): 19 s on 16 vCPUs (AMD EPYC).", "pymatgen, Ewald sums of magnetic dipoles: 1 s on 4 vCPUs (AMD EPYC).", "Together these used 16 vCPU-minutes."]}}